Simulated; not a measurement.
{"material": "amorphous Sr₀.₆Ta₀.₄O₁.₆ on Si", "family": "amorphous insulators on silicon, germanium and other cubic channels", "design": {"channel": "Si", "host": "Sr", "guest": "Ta", "share": 0.4, "nitrogen": 0}, "what": "one periodic stack of partly crystallised Sr₀.₆Ta₀.₄O₁.₆ and Si(001), with two interfaces", "formula": "Sr24Ta16O80Si88", "method": "A stack is periodic, with two abrupt interfaces on Si(001), and has no native oxide, interlayer, hydrogen or fixed charge. The insulator has just enough extra anions to take the electrons of the faces' cut bonds. The insulator was melted and quenched between the faces by the learned potential PET-MAD, with every mass set to 25 u, under restraints that keep the channel whole, its back bonds free of anions, the anions apart and the film unpolarised. Then r²SCAN relaxed it for up to about eight steps at one k-point, with the channel's inner planes held, and lined up the two sides by the potentials at their atoms. The insulator's edges are medians over 6 cells of the glass alone, which PET-MAD quenched and r²SCAN relaxed. They are from PBE0 with 1/ε∞ of exact exchange, in one snapshot of PET-MAD's zero-point and 300 K vibrations. The channel's edges are HSE06's at r²SCAN's lattice, with the valence edge raised as spin–orbit coupling raises r²SCAN's. The code is our DFT code, but for the channel's lattice and spin–orbit shift and the glass's ε∞, which are VASP's.", "check_against_measurements": {"summary": "This method failed its check, against internal photoemission from one group on 12 channels and photoemission from seven groups on silicon. Between channels, a change in the insulator's conduction edge over the channel's valence edge was 0.68 eV off (root mean square), where 0.5 was allowed and predicting no change gives 0.70. A change of insulator was 0.69 eV off for electrons, against 0.64, and 0.87 for holes, against 0.92. Without silica, both were about twice as far off as predicting no change. Against internal photoemission, the conduction edges of insulators other than silica lay 0.5 eV too low on silicon, on average, and 0.5 eV too high on germanium. Barriers for holes were 0.7 eV too high on average, and Al₂O₃'s and HfO₂'s on silicon 0.9 to 2.3 eV too high. Nine of the alloy channels weren't compared, SiGe among them. The channel's gap, which the barrier for electrons subtracts, is unchecked, as are the density, the permittivity and the bonds.", "properties": {}}, "caveats": ["The potential feels no long-range field, and it sets where the ions near the interface end up, and so the interface's dipole. Melting eight pairs again in r²SCAN moved their mean barriers by up to 0.7 eV, and the standard errors leave that out.", "A stack has a gap if r²SCAN gives it over 0.3 eV at its one k-point. The others are averaged in, and the mean is unsound if they are the majority.", "By our own rule, a cell is partly crystallised if its cations' strongest Bragg peak is over half a perfect crystal's. Glassy ones have 0.15 to 0.4 of it, and some lie between.", "The hybrid's gaps of these glasses can miss those of real films by about 2 eV either way. Silica's is 9.9 eV against a measured 8.9 (Afanas'ev and Stesmans, 2000)."], "this_stack": {"electron_barrier_ev": 1.183, "hole_barrier_ev": 3.862, "r2scan_gap_at_one_k_point_ev": 1.096}, "mean_of_all_stacks": {"electron_barrier_ev": 1.195, "hole_barrier_ev": 3.852, "percent_with_a_gap": 100.0}, "partly_crystallised": true, "strongest_bragg_peak_of_the_cations": 0.532, "mean_atom_of_the_channel_faces": {"bonds_to_insulator_anions": 2.0, "bonds_to_insulator_cations": 0.0, "bonds_along_the_face": 0.0, "share_with_under_four_bonds": 0.0}, "largest_force_left_ev_angstrom": 0.306, "quench_ps": 13.8, "structure_from_learned_potential": {"lattice_angstrom": [[10.88, 0.0, 0.0], [0.0, 10.88, 0.0], [0.0, 0.0, 35.296]], "sites_fractional": [["Si", 0.0247, 0.0124, 0.386], ["Si", 0.2203, 0.2321, 0.381], ["Si", 0.9775, 0.4766, 0.3884], ["Si", 0.274, 0.7752, 0.3887], ["Si", 0.4706, 0.9947, 0.386], ["Si", 0.7768, 0.2667, 0.3803], ["Si", 0.5429, 0.4924, 0.3896], ["Si", 0.7173, 0.7294, 0.3889], ["Si", 0.1139, 0.3769, 0.3457], ["Si", 0.3692, 0.1283, 0.3444], ["Si", 0.1283, 0.8691, 0.3473], ["Si", 0.3802, 0.614, 0.3544], ["Si", 0.6357, 0.3736, 0.3429], ["Si", 0.8836, 0.1186, 0.3461], ["Si", 0.6172, 0.8759, 0.35], ["Si", 0.8698, 0.6253, 0.3501], ["Si", 0.9987, 0.2483, 0.3068], ["Si", 0.2482, 0.997, 0.3074], ["Si", 0.9974, 0.7466, 0.3099], ["Si", 0.251, 0.5015, 0.3109], ["Si", 0.5005, 0.2505, 0.3077], ["Si", 0.7475, 0.9968, 0.31], ["Si", 0.4956, 0.746, 0.3109], ["Si", 0.7545, 0.5058, 0.3071], ["Si", 0.125, 0.125, 0.2697], ["Si", 0.375, 0.375, 0.2697], ["Si", 0.125, 0.625, 0.2697], ["Si", 0.375, 0.875, 0.2697], ["Si", 0.625, 0.125, 0.2697], ["Si", 0.875, 0.375, 0.2697], ["Si", 0.625, 0.625, 0.2697], ["Si", 0.875, 0.875, 0.2697], ["Si", 0.0, 0.0, 0.2312], ["Si", 0.25, 0.25, 0.2312], ["Si", 0.0, 0.5, 0.2312], ["Si", 0.25, 0.75, 0.2312], ["Si", 0.5, 0.0, 0.2312], ["Si", 0.75, 0.25, 0.2312], ["Si", 0.5, 0.5, 0.2312], ["Si", 0.75, 0.75, 0.2312], ["Si", 0.125, 0.375, 0.1927], ["Si", 0.375, 0.125, 0.1927], ["Si", 0.125, 0.875, 0.1927], ["Si", 0.375, 0.625, 0.1927], ["Si", 0.625, 0.375, 0.1927], ["Si", 0.875, 0.125, 0.1927], ["Si", 0.625, 0.875, 0.1927], ["Si", 0.875, 0.625, 0.1927], ["Si", 0.0, 0.25, 0.1541], ["Si", 0.25, 0.0, 0.1541], ["Si", 0.0, 0.75, 0.1541], ["Si", 0.25, 0.5, 0.1541], ["Si", 0.5, 0.25, 0.1541], ["Si", 0.75, 0.0, 0.1541], ["Si", 0.5, 0.75, 0.1541], ["Si", 0.75, 0.5, 0.1541], ["Si", 0.125, 0.125, 0.1156], ["Si", 0.375, 0.375, 0.1156], ["Si", 0.125, 0.625, 0.1156], ["Si", 0.375, 0.875, 0.1156], ["Si", 0.625, 0.125, 0.1156], ["Si", 0.875, 0.375, 0.1156], ["Si", 0.625, 0.625, 0.1156], ["Si", 0.875, 0.875, 0.1156], ["Si", 0.9996, 0.9995, 0.0769], ["Si", 0.253, 0.2486, 0.0766], ["Si", 0.9984, 0.5024, 0.0783], ["Si", 0.2504, 0.7505, 0.0784], ["Si", 0.5015, 0.0003, 0.0753], ["Si", 0.7499, 0.2525, 0.0767], ["Si", 0.5054, 0.4961, 0.0774], ["Si", 0.7531, 0.7503, 0.075], ["Si", 0.1243, 0.377, 0.0415], ["Si", 0.3806, 0.1333, 0.0358], ["Si", 0.1307, 0.8789, 0.0397], ["Si", 0.3813, 0.625, 0.0423], ["Si", 0.6328, 0.3828, 0.0362], ["Si", 0.8776, 0.1273, 0.0389], ["Si", 0.6292, 0.8733, 0.0352], ["Si", 0.8891, 0.6321, 0.0369], ["Si", 0.9922, 0.2663, 0.0017], ["Si", 0.2745, 0.981, 0.0011], ["Si", 0.0386, 0.7373, 0.9982], ["Si", 0.2348, 0.5212, 0.0067], ["Si", 0.5241, 0.2441, 0.9966], ["Si", 0.7294, 0.0317, 0.0002], ["Si", 0.4804, 0.7592, 0.0002], ["Si", 0.7872, 0.4885, 0.999], ["O", 0.075, 0.4927, 0.9118], ["O", 0.6579, 0.1682, 0.4858], ["O", 0.4334, 0.0786, 0.7172], ["Ta", 0.9827, 0.0708, 0.6879], ["Sr", 0.9974, 0.5756, 0.8087], ["Ta", 0.6531, 0.545, 0.7571], ["O", 0.6084, 0.0476, 0.6456], ["O", 0.2354, 0.5026, 0.7963], ["Sr", 0.4766, 0.1643, 0.8996], ["O", 0.8806, 0.5266, 0.6438], ["O", 0.0658, 0.2182, 0.707], ["O", 0.6036, 0.5372, 0.8506], ["Sr", 0.7697, 0.1869, 0.6331], ["Sr", 0.5195, 0.2928, 0.7188], ["O", 0.6611, 0.183, 0.7643], ["O", 0.6676, 0.3601, 0.6578], ["O", 0.7003, 0.2012, 0.4136], ["Ta", 0.6492, 0.1245, 0.8134], ["O", 0.9891, 0.2315, 0.8738], ["O", 0.1525, 0.6363, 0.989], ["O", 0.0391, 0.2259, 0.9606], ["O", 0.7141, 0.803, 0.9041], ["O", 0.4909, 0.2985, 0.9558], ["O", 0.0094, 0.8044, 0.7818], ["Sr", 0.4423, 0.686, 0.6712], ["O", 0.8533, 0.869, 0.5848], ["O", 0.8891, 0.8657, 0.5036], ["Sr", 0.2904, 0.7897, 0.9309], ["Sr", 0.9033, 0.6673, 0.91], ["Sr", 0.6246, 0.7683, 0.8387], ["O", 0.8688, 0.7511, 0.8424], ["O", 0.7631, 0.7956, 0.4265], ["O", 0.5312, 0.44, 0.7742], ["Ta", 0.2335, 0.5119, 0.7442], ["O", 0.6257, 0.6133, 0.4003], ["O", 0.6012, 0.965, 0.7989], ["Sr", 0.0509, 0.7723, 0.7144], ["Ta", 0.2531, 0.754, 0.4857], ["Sr", 0.906, 0.3363, 0.7381], ["O", 0.0981, 0.7329, 0.506], ["O", 0.7891, 0.2469, 0.8265], ["O", 0.9936, 0.6528, 0.5718], ["Sr", 0.8916, 0.3504, 0.9222], ["Ta", 0.7174, 0.5181, 0.6688], ["Sr", 0.1254, 0.0976, 0.909], ["O", 0.1251, 0.8072, 0.8514], ["O", 0.3153, 0.9055, 0.4952], ["O", 0.2717, 0.2822, 0.42], ["O", 0.1345, 0.1136, 0.3961], ["O", 0.1257, 0.9789, 0.7034], ["O", 0.3346, 0.1187, 0.6457], ["O", 0.7956, 0.5314, 0.7182], ["O", 0.68, 0.341, 0.8912], ["Ta", 0.2337, 0.4386, 0.9173], ["Ta", 0.5553, 0.2235, 0.4505], ["O", 0.3754, 0.8676, 0.994], ["O", 0.763, 0.5321, 0.9556], ["Sr", 0.782, 0.9958, 0.4591], ["O", 0.3182, 0.9872, 0.8809], ["O", 0.9785, 0.9606, 0.4258], ["O", 0.2971, 0.3702, 0.7194], ["O", 0.2179, 0.7411, 0.4311], ["Ta", 0.0255, 0.5943, 0.6201], ["Ta", 0.2707, 0.9012, 0.8376], ["O", 0.0369, 0.5352, 0.4251], ["Sr", 0.1966, 0.2889, 0.656], ["Ta", 0.7295, 0.4182, 0.8464], ["Ta", 0.9708, 0.8787, 0.8269], ["Sr", 0.3239, 0.4436, 0.4606], ["O", 0.7845, 0.0032, 0.9576], ["O", 0.0327, 0.2611, 0.7903], ["O", 0.526, 0.4034, 0.4273], ["O", 0.2757, 0.2927, 0.8929], ["O", 0.8288, 0.1581, 0.699], ["Ta", 0.4531, 0.0068, 0.6671], ["Ta", 0.9611, 0.1671, 0.8271], ["O", 0.883, 0.371, 0.9928], ["O", 0.4932, 0.0699, 0.4266], ["O", 0.671, 0.0516, 0.875], ["O", 0.3706, 0.8716, 0.6447], ["O", 0.0658, 0.5303, 0.7376], ["Sr", 0.276, 0.0835, 0.4592], ["O", 0.0014, 0.7851, 0.9573], ["O", 0.62, 0.7021, 0.7719], ["O", 0.3681, 0.8904, 0.3997], ["O", 0.5188, 0.2162, 0.8321], ["O", 0.3507, 0.6248, 0.4977], ["O", 0.3386, 0.5501, 0.8953], ["O", 0.2844, 0.4486, 0.9688], ["O", 0.5474, 0.8666, 0.697], ["Sr", 0.2243, 0.1319, 0.7475], ["O", 0.2887, 0.9742, 0.7907], ["O", 0.2309, 0.9997, 0.9584], ["O", 0.9308, 0.9518, 0.8866], ["O", 0.0839, 0.036, 0.8324], ["O", 0.0833, 0.727, 0.647], ["Sr", 0.4399, 0.8488, 0.7589], ["O", 0.3929, 0.7864, 0.833], ["Ta", 0.9688, 0.8236, 0.5487], ["Sr", 0.9683, 0.7377, 0.4481], ["Sr", 0.177, 0.9456, 0.6222], ["O", 0.0002, 0.1046, 0.637], ["O", 0.6207, 0.1289, 0.9886], ["Sr", 0.5553, 0.5066, 0.9297], ["O", 0.8692, 0.4901, 0.8643], ["O", 0.4159, 0.2478, 0.48], ["O", 0.5731, 0.5294, 0.706], ["O", 0.8832, 0.9167, 0.6921], ["O", 0.3004, 0.661, 0.7273], ["O", 0.7808, 0.4795, 0.7909], ["O", 0.0958, 0.9239, 0.5607], ["Sr", 0.4069, 0.432, 0.8325], ["Sr", 0.7077, 0.9885, 0.7311], ["O", 0.4885, 0.6998, 0.9586], ["Ta", 0.7743, 0.9581, 0.9061], ["Sr", 0.7366, 0.8506, 0.6399], ["O", 0.8567, 0.0183, 0.8114], ["O", 0.1428, 0.4743, 0.6219], ["O", 0.6466, 0.6454, 0.642], ["O", 0.8743, 0.3678, 0.3977]]}, "structure_after_r2scan": {"lattice_angstrom": [[10.88, 0.0, 0.0], [0.0, 10.88, 0.0], [0.0, 0.0, 35.296]], "sites_fractional": [["Si", 0.0241, 0.0122, 0.3857], ["Si", 0.2193, 0.2311, 0.3797], ["Si", 0.9784, 0.4772, 0.3876], ["Si", 0.2742, 0.7773, 0.3877], ["Si", 0.4707, 0.995, 0.385], ["Si", 0.7776, 0.2692, 0.3797], ["Si", 0.543, 0.4952, 0.3884], ["Si", 0.717, 0.7305, 0.3874], ["Si", 0.1134, 0.377, 0.3453], ["Si", 0.3696, 0.1289, 0.344], ["Si", 0.128, 0.8698, 0.3469], ["Si", 0.3794, 0.6143, 0.3546], ["Si", 0.6353, 0.3744, 0.3425], ["Si", 0.8827, 0.1189, 0.3463], ["Si", 0.6169, 0.8766, 0.3494], ["Si", 0.8704, 0.6264, 0.3499], ["Si", 0.9981, 0.2476, 0.3066], ["Si", 0.2485, 0.9973, 0.3071], ["Si", 0.9976, 0.7467, 0.3095], ["Si", 0.2508, 0.5012, 0.3105], ["Si", 0.501, 0.2508, 0.3074], ["Si", 0.7478, 0.9974, 0.3096], ["Si", 0.495, 0.7459, 0.3106], ["Si", 0.7551, 0.5063, 0.3069], ["Si", 0.125, 0.125, 0.2697], ["Si", 0.375, 0.375, 0.2697], ["Si", 0.125, 0.625, 0.2697], ["Si", 0.375, 0.875, 0.2697], ["Si", 0.625, 0.125, 0.2697], ["Si", 0.875, 0.375, 0.2697], ["Si", 0.625, 0.625, 0.2697], ["Si", 0.875, 0.875, 0.2697], ["Si", 0.0, 0.0, 0.2312], ["Si", 0.25, 0.25, 0.2312], ["Si", 0.0, 0.5, 0.2312], ["Si", 0.25, 0.75, 0.2312], ["Si", 0.5, 0.0, 0.2312], ["Si", 0.75, 0.25, 0.2312], ["Si", 0.5, 0.5, 0.2312], ["Si", 0.75, 0.75, 0.2312], ["Si", 0.125, 0.375, 0.1927], ["Si", 0.375, 0.125, 0.1927], ["Si", 0.125, 0.875, 0.1927], ["Si", 0.375, 0.625, 0.1927], ["Si", 0.625, 0.375, 0.1927], ["Si", 0.875, 0.125, 0.1927], ["Si", 0.625, 0.875, 0.1927], ["Si", 0.875, 0.625, 0.1927], ["Si", 0.0, 0.25, 0.1541], ["Si", 0.25, 0.0, 0.1541], ["Si", 0.0, 0.75, 0.1541], ["Si", 0.25, 0.5, 0.1541], ["Si", 0.5, 0.25, 0.1541], ["Si", 0.75, 0.0, 0.1541], ["Si", 0.5, 0.75, 0.1541], ["Si", 0.75, 0.5, 0.1541], ["Si", 0.125, 0.125, 0.1156], ["Si", 0.375, 0.375, 0.1156], ["Si", 0.125, 0.625, 0.1156], ["Si", 0.375, 0.875, 0.1156], ["Si", 0.625, 0.125, 0.1156], ["Si", 0.875, 0.375, 0.1156], ["Si", 0.625, 0.625, 0.1156], ["Si", 0.875, 0.875, 0.1156], ["Si", 0.0002, 0.9992, 0.0764], ["Si", 0.2524, 0.2487, 0.0771], ["Si", 0.9972, 0.5039, 0.0777], ["Si", 0.248, 0.7534, 0.0778], ["Si", 0.5018, 0.9984, 0.076], ["Si", 0.7492, 0.2526, 0.0763], ["Si", 0.5049, 0.4964, 0.0774], ["Si", 0.7532, 0.7502, 0.0749], ["Si", 0.1223, 0.3751, 0.0417], ["Si", 0.3827, 0.1324, 0.0375], ["Si", 0.1321, 0.8843, 0.0371], ["Si", 0.3787, 0.625, 0.0427], ["Si", 0.6301, 0.3825, 0.0355], ["Si", 0.8763, 0.1257, 0.0384], ["Si", 0.6255, 0.8706, 0.0353], ["Si", 0.888, 0.6348, 0.0352], ["Si", 0.9881, 0.2679, 0.0017], ["Si", 0.2815, 0.9895, 0.9993], ["Si", 0.0414, 0.7398, 0.9963], ["Si", 0.2332, 0.5194, 0.0077], ["Si", 0.5222, 0.2379, 0.9973], ["Si", 0.727, 0.0271, 0.0011], ["Si", 0.4745, 0.7579, 0.9999], ["Si", 0.7836, 0.489, 0.9988], ["O", 0.0553, 0.4922, 0.9139], ["O", 0.6564, 0.1764, 0.4858], ["O", 0.3996, 0.0625, 0.7193], ["Ta", 0.9323, 0.0557, 0.6873], ["Sr", 0.9634, 0.5673, 0.8081], ["Ta", 0.6142, 0.5312, 0.7576], ["O", 0.5677, 0.0363, 0.6453], ["O", 0.1973, 0.488, 0.7972], ["Sr", 0.4193, 0.1382, 0.9053], ["O", 0.8391, 0.587, 0.647], ["O", 0.0183, 0.1987, 0.7082], ["O", 0.572, 0.5201, 0.8526], ["Sr", 0.729, 0.1746, 0.6299], ["Sr", 0.4749, 0.2777, 0.7223], ["O", 0.6198, 0.1711, 0.7672], ["O", 0.6654, 0.366, 0.6505], ["O", 0.7008, 0.2038, 0.4133], ["Ta", 0.6097, 0.1102, 0.8163], ["O", 0.9619, 0.2054, 0.8758], ["O", 0.1522, 0.6338, 0.9887], ["O", 0.0339, 0.2267, 0.9601], ["O", 0.6799, 0.7916, 0.9064], ["O", 0.4768, 0.2833, 0.9562], ["O", 0.9401, 0.7963, 0.7754], ["Sr", 0.3923, 0.6751, 0.67], ["O", 0.8479, 0.8346, 0.5874], ["O", 0.8701, 0.8586, 0.5042], ["Sr", 0.2732, 0.7697, 0.9329], ["Sr", 0.8862, 0.6693, 0.9098], ["Sr", 0.5799, 0.7512, 0.8414], ["O", 0.8144, 0.7384, 0.84], ["O", 0.7621, 0.7977, 0.4252], ["O", 0.4876, 0.4295, 0.7742], ["Ta", 0.1965, 0.4968, 0.7452], ["O", 0.6276, 0.6138, 0.4001], ["O", 0.5567, 0.9525, 0.8015], ["Sr", 0.9899, 0.7495, 0.7101], ["Ta", 0.2474, 0.7567, 0.4845], ["Sr", 0.862, 0.3218, 0.7392], ["O", 0.0908, 0.7395, 0.5049], ["O", 0.7531, 0.2327, 0.8296], ["O", 0.9885, 0.6396, 0.5683], ["Sr", 0.8802, 0.3476, 0.9218], ["Ta", 0.6804, 0.522, 0.6686], ["Sr", 0.0801, 0.0619, 0.9152], ["O", 0.0678, 0.7724, 0.8423], ["O", 0.3138, 0.9059, 0.494], ["O", 0.2723, 0.2818, 0.4187], ["O", 0.1335, 0.1139, 0.3958], ["O", 0.0731, 0.9583, 0.7018], ["O", 0.2913, 0.108, 0.6512], ["O", 0.7576, 0.5265, 0.7192], ["O", 0.67, 0.3372, 0.8949], ["Ta", 0.2133, 0.4355, 0.9196], ["Ta", 0.555, 0.2271, 0.4494], ["O", 0.3724, 0.8683, 0.9914], ["O", 0.755, 0.5307, 0.9553], ["Sr", 0.7775, 0.9957, 0.4573], ["O", 0.2573, 0.952, 0.8804], ["O", 0.9773, 0.9607, 0.4258], ["O", 0.254, 0.3528, 0.7201], ["O", 0.2154, 0.7438, 0.4301], ["Ta", 0.9918, 0.6007, 0.6195], ["Ta", 0.2152, 0.8723, 0.8353], ["O", 0.0399, 0.534, 0.4245], ["Sr", 0.1462, 0.2754, 0.6576], ["Ta", 0.7033, 0.4071, 0.8486], ["Ta", 0.9148, 0.863, 0.8223], ["Sr", 0.32, 0.4465, 0.4573], ["O", 0.7791, 0.9871, 0.9585], ["O", 0.9908, 0.2451, 0.7916], ["O", 0.5259, 0.406, 0.4264], ["O", 0.2597, 0.2983, 0.8918], ["O", 0.7804, 0.1451, 0.6988], ["Ta", 0.416, 0.9931, 0.668], ["Ta", 0.9231, 0.1497, 0.8286], ["O", 0.8799, 0.3721, 0.992], ["O", 0.4961, 0.0708, 0.4258], ["O", 0.6301, 0.0377, 0.8775], ["O", 0.3362, 0.864, 0.6424], ["O", 0.029, 0.518, 0.7382], ["Sr", 0.2776, 0.0854, 0.4573], ["O", 0.0215, 0.7876, 0.9531], ["O", 0.5797, 0.6871, 0.7731], ["O", 0.3678, 0.8923, 0.3997], ["O", 0.4829, 0.204, 0.8363], ["O", 0.3427, 0.6263, 0.4966], ["O", 0.312, 0.5521, 0.8976], ["O", 0.2804, 0.4453, 0.9696], ["O", 0.4999, 0.8523, 0.6977], ["Sr", 0.1824, 0.1062, 0.745], ["O", 0.241, 0.9505, 0.7896], ["O", 0.2534, 0.0273, 0.9559], ["O", 0.8891, 0.9307, 0.8845], ["O", 0.0368, 0.0097, 0.8294], ["O", 0.0782, 0.7191, 0.6453], ["Sr", 0.399, 0.8282, 0.7604], ["O", 0.3428, 0.7628, 0.8308], ["Ta", 0.9584, 0.8134, 0.547], ["Sr", 0.9635, 0.7352, 0.4459], ["Sr", 0.1383, 0.9371, 0.624], ["O", 0.9541, 0.0952, 0.637], ["O", 0.6223, 0.1266, 0.9879], ["Sr", 0.5406, 0.4917, 0.9332], ["O", 0.8455, 0.4847, 0.8632], ["O", 0.4145, 0.2508, 0.4786], ["O", 0.5373, 0.5096, 0.7052], ["O", 0.8306, 0.903, 0.6892], ["O", 0.2669, 0.6439, 0.7287], ["O", 0.7408, 0.4617, 0.7908], ["O", 0.073, 0.9262, 0.5602], ["Sr", 0.3715, 0.4197, 0.8354], ["Sr", 0.6601, 0.9768, 0.7315], ["O", 0.4787, 0.6916, 0.959], ["Ta", 0.7385, 0.9465, 0.9075], ["Sr", 0.6984, 0.8316, 0.635], ["O", 0.8072, 0.0097, 0.8111], ["O", 0.0745, 0.4571, 0.6268], ["O", 0.5915, 0.6377, 0.6417], ["O", 0.8741, 0.3702, 0.3977]]}, "definitions": "The barrier for holes is the channel's valence edge less the insulator's, and that for electrons is the insulator's conduction edge less the channel's. By our own rule, the glass's valence edge passes over one filled level for every 20 anions, which in oxides usually puts it 0.2 to 0.7 eV under the highest, and with nitrogen can put it further. Its conduction edge passes over up to as many empty levels that are spread over fewer than ten atoms.", "run_times": ["r²SCAN and HSE06 on the channel's crystal in our DFT code (8 atoms): 26 s on 16 vCPUs (Intel Xeon).", "melt, quench and vibrations of the glass with PET-MAD, 6 runs (104 atoms): 2,223 to 2,954 s each on 4 vCPUs (AMD EPYC).", "r²SCAN relaxation of the glass in our DFT code, 6 runs (104 atoms): 167 to 684 s each on 16 vCPUs (AMD EPYC).", "levels of the glass in our DFT code, once with HSE06 and twice with dielectric-dependent PBE0, 6 runs (104 atoms): 292 to 450 s each on 16 vCPUs (AMD EPYC).", "melt and quench of the insulator on the channel with PET-MAD, 10 runs (208 atoms): 843 to 2,215 s each on 16 vCPUs (AMD EPYC, Intel Xeon).", "r²SCAN relaxation of the stack in our DFT code, 10 runs (208 atoms): 135 to 441 s each on 16 vCPUs (AMD EPYC, Intel Xeon)."]}